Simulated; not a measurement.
{"formula": "PrPd2Si2", "space_group": "I4/mmm", "property": "surface energy and work function", "of": {"face": "(0 0 1)", "termination": "half a plane of Pr, with Si at 1.20 Å beneath it as cut"}, "method": {"name": "r²SCAN on a slab", "program": "our DFT code", "known_error": "In our r²SCAN tests, work functions were 0.2 eV too low on average and up to 0.7 (37 faces of 16 crystals), and five elements' mean surface energies within 21% of measurement; compounds' are untested."}, "notes": ["The surface stress is rough: in our test on one face of a metal, it went from 0.8 to 1.9 N/m with the mesh and the thickness.", "The cut leaves half of one plane on each side, and a face that ends in a whole plane can have very different values.", "The cut breaks 22.2 Pr–Pd (3.27 Å), 22.2 Pr–Si (3.23 Å) and 5.5 Si–Si (2.40 Å) bonds per nm², for the two new faces together.", "The slab is bare and stoichiometric. A learned potential (PET-OMat) chose its cut and starting positions, from which r²SCAN relaxed it. A reconstruction may have been missed, and no other thickness was tried.", "The remaining notes are on the crystal's structure and ground state.", "Pr is calculated as trivalent, with its 4f electrons held in the core, so their moment and levels are left out. Its PAW file is pslibrary's, regenerated with an added f projector that was set by agreement with VASP."], "values": {"surface_energy_J_per_m2": 1.64, "work_function_eV": 2.46, "tensile_surface_stress_averaged_over_directions_N_per_m": 1.0, "outer_atoms_move_out_from_slab_middle_A": {"Pr": -0.24}}, "structure": {"cell": {"a": 4.245, "c": 9.927}, "sites": [["Pr", "2a", 0, 0, 0], ["Pd", "4d", 0, 0.5, 0.25], ["Si", "4e", 0, 0, 0.3793]], "relaxed_in": "r²SCAN", "starting_structure": "a calculated one from the Materials Project", "slab": {"atoms": 30, "thickness_A": 14.9, "surface_cell": {"a": 4.25, "b": 8.49, "gamma": 90.0}}}, "ground_state": {"method": "r²SCAN", "program": "our DFT code", "energy_above_hull_meV_per_atom": 0, "magnetic_order_without_4f_moments": "none"}, "notes_on_the_results": {"notes": ["Another cut of this face gives 1.62 J/m², as the mean of its two sides."]}, "run_times": {"this_property": ["The learned potential PET-OMat, first guess at the structure, which DFT may not use (5 atoms): 8 s on 4 vCPUs (Intel Xeon).", "The learned potential PET-OMat, screening and relaxations of candidate slabs, 3 runs (at most 112 atoms): from 35 s (1 face) to 3.4 min (13 faces) on 16 vCPUs (AMD EPYC), summing to 4.6 min.", "Our DFT code, r²SCAN relaxation in a fixed cell (30 atoms, 45 k-points, cell with vacuum, 5 steps): 5 s on one H100 GPU.", "Our DFT code, r²SCAN relaxation in a fixed cell, 4 runs (cell with vacuum): from 13 s (15 atoms, 81 k-points, 4 steps) to 57 s (30 atoms, 45 k-points, 4 steps) on 16 vCPUs (AMD EPYC), summing to 2.7 min.", "Our DFT code, r²SCAN single point, 6 runs: from 34 s (10 atoms, 1,190 k-points) to 74 s (40 atoms, 70 k-points, cell with vacuum) on 16 vCPUs (AMD EPYC), summing to 4.8 min.", "Our DFT code, r²SCAN single point, 4 runs: from 36 s (5 atoms, 2,873 k-points) to 54 s (5 atoms, 2,275 k-points) on 4 vCPUs, summing to 2.9 min.", "Together these used 3.4 vCPU-hours and 5 s of an H100.", "These runs were for 5 cuts of its faces together."]}}